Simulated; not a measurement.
{"formula": "Tm4O4(BO3)Cl", "space_group": "P2_1/c", "property": "point defect", "of": {"defect": "S on Cl's site"}, "method": {"name": "r²SCAN supercell at one k-point, searched from several starting structures in PBEsol, relaxed in VASP, given its energies by single points in our DFT code, corrected for its size, and set against HSE06's band edges", "program": "VASP 6.6.1 for the supercells' structures, with our DFT code for their energies, our DFT code for the band edges and the permittivity, and pydefect 0.10.1 for the correction", "known_error": "Twenty-four acceptors' levels were 0.26 eV from measured ones on average, and mostly too deep; formation energies were 0.5 eV off for Schottky and Frenkel pairs, nearly all in halides, and a like calculation of neutral oxygen vacancies was 0.8 eV off. All those tests but the oxygen vacancies' had VASP's energies for the supercells, and not our DFT code's. The cells weren't relaxed again in our DFT code, which would usually change the energies only slightly. A capture's relaxation and emission peak are more sensitive to that."}, "notes": ["Charges from +3 to −1 were calculated, in a supercell of 104 atoms whose images lie 11.5 Å apart. There, at one mean-value k-point, away from Γ, VASP relaxed 16 defect structures with PBEsol, and then, with r²SCAN, the best at each charge that the defect held. A relaxation stops, often at its first step in the second functional, once it is predicted to gain under 4 meV more in the first or 8 meV in the second, and that gain is counted. One that runs out of steps may have up to 50 meV left. The size correction (after Kumagai and Oba) uses a static permittivity of 9.2 to 12.7 by axis.", "Aligned by the mean electrostatic potential, HSE06's valence-band top lies 0.73 eV below r²SCAN's, and its conduction-band bottom 0.27 eV above r²SCAN's, whose gap is 5.53 eV with the supercell's settings. The 4f electrons of Tm are held in the core, so any band edge, level or trapping that they would bring is left out. Unless it is said below, a deep level stays put while those edges move, so its depth changes by that edge's shift.", "The remaining notes are on the crystal's structure and ground state.", "Tm is calculated as trivalent, with its 4f electrons held in the core, so their moment and levels are left out. Its PAW file is pslibrary's, regenerated with an added f projector that was set by agreement with VASP.", "Tm's empty 4f level may really lie below the conduction band, and narrow the gap.", "The gap in r²SCAN is usually too narrow, unless a real 4f level lies inside it."], "caution": "Some of these results are doubtful; see the notes after them.", "values": {"host_band_gap_eV": 6.53, "stable_charges": [3, 1, 0, -1], "transition_levels": [{"charges": "+3/+1", "above_valence_band_eV": 1.0, "below_conduction_band_eV": 5.54}, {"charges": "+1/0", "above_valence_band_eV": 1.7, "below_conduction_band_eV": 4.83}, {"charges": "0/-1", "above_valence_band_eV": 2.05, "below_conduction_band_eV": 4.48}], "formation_energy_with_fermi_level_at_valence_band_top_eV": {"+3": null, "+2": -0.67, "+1": -0.08, "0": 1.62, "-1": 3.67}, "formation_energy_with_fermi_level_in_mid_gap_eV": 0.41, "growth_for_these_energies": {"favours_the_defect": "most", "chemical_potentials_from_elements_at_0_K_eV": {"S": -0.18, "Cl": -1.63}, "in_equilibrium_with": ["solid Tm₂O₃ from the Materials Project", "solid TmOCl from the Materials Project", "solid Tm₂O₂S from the Materials Project", "solid Tm₂O₂(SO₄) (structure by analogy)"]}, "unpaired_electrons": {"+3": null, "+1": 0, "0": 1, "-1": 0}, "capture_of_a_carrier": {"charge_before": 0, "captures": "electron", "zero_phonon_line_eV": 4.48, "relaxation_energy_eV": 1.15, "mean_phonon_energy_meV": 49, "huang_rhys_factor": 23.6, "classical_barrier_to_nonradiative_capture_eV": 2.4, "emission_peak_if_radiative_eV": 3.33, "emission_width_at_300_K_eV": 0.65}}, "structure": {"cell": {"a": 8.403, "b": 7.875, "c": 11.953, "beta": 118.92}, "sites": [["Tm", "4e", 0.0677, 0.1403, 0.4184], ["Tm", "4e", 0.0722, 0.6169, 0.4067], ["Tm", "4e", 0.295, 0.1239, 0.7768], ["Tm", "4e", 0.3178, 0.6147, 0.7778], ["B", "4e", 0.3701, 0.1317, 0.0859], ["O", "4e", 0.04, 0.1226, 0.5971], ["O", "4e", 0.0765, 0.6205, 0.5928], ["O", "4e", 0.1809, 0.1176, 0.2825], ["O", "4e", 0.1874, 0.6374, 0.2716], ["O", "4e", 0.2705, 0.1091, 0.9559], ["O", "4e", 0.3869, 0.2072, 0.6334], ["O", "4e", 0.4415, 0.5022, 0.6674], ["Cl", "4e", 0.3802, 0.6552, 0.0293]], "relaxed_in": "r²SCAN", "starting_structure": "a calculated one from the Materials Project"}, "ground_state": {"method": "r²SCAN", "program": "our DFT code", "energy_above_hull_meV_per_atom": 2, "magnetic_order_without_4f_moments": "none"}, "notes_on_the_results": {"notes": ["The formation energies and levels are from single points in our DFT code with r²SCAN, at the same k-point, on the structures that VASP relaxed: the perfect cell's and the defect's at charges of +3, +2, +1, 0 and −1. The elements' energies are our DFT code's too, as the chemical potentials are. The structures, the spins, the orbitals that decide which states count and the relaxation that follows a capture are VASP's. So are r²SCAN's own gap and band edges above, and the energy by which the perfect crystal traps a carrier, which therefore compares only roughly with the energies here. Our DFT code holds the 4f electrons of Tm in the core too, with an f projector that was set by agreement with VASP.", "The level (+3/+1) takes more than one electron at once (negative U), and there the charge +2 lies 0.41 eV higher.", "At a charge of −1, it has 5 Tm at 2.77 to 3.12 Å and 9 O at 3.13 to 3.50 Å, where Cl had 5 Tm at 2.81 to 3.27 Å and 9 O at 3.07 to 3.42 Å. At a charge of 0, with one unpaired electron and 66% of the atoms' spin on one S, it has 10 O at 2.78 to 3.51 Å, 5 Tm at 2.90 to 3.30 Å and 1 Cl at 3.46 Å, where Cl had 5 Tm at 2.81 to 3.27 Å, 10 O at 3.07 to 3.48 Å and 1 Cl at 3.45 Å. At a charge of +1, it has 5 O at 1.78 to 3.44 Å and 2 Tm at 2.76 to 2.80 Å, where Cl had 5 Tm at 2.81 to 3.27 Å and 9 O at 3.07 to 3.42 Å (of which 3 Tm are now 3.45 to 3.97 Å away and 4 O are now 3.32 to 4.10 Å away), and lies 0.8 Å off the site. At a charge of +3, it has 5 O at 1.64 to 3.35 Å and 2 Tm at 2.62 to 3.23 Å, where Cl had 5 Tm at 2.81 to 3.27 Å and 9 O at 3.07 to 3.42 Å (of which 3 Tm are now 3.81 to 4.37 Å away and 5 O are now 3.91 to 4.89 Å away), and lies 1.7 Å off the site, and one O atom has moved 0.9 Å towards the defect's site.", "The competing phases have Tm only as trivalent, so a real phase with another valence could raise the defect's least cost. These energies put the crystal 2 meV per atom above its competing phases of other formulas, which is within the functional's error, so it is taken as level with them, which narrows the chemical potentials' range or fixes them.", "At a charge of 0 the defect can capture an electron from the conduction-band bottom, which frees 4.48 eV. The atoms then move, by 6.0 amu^½ Å in mass-weighted distance, and give 1.15 eV to phonons, so the emission peaks at 3.33 eV. Of that relaxation, 0.34 eV is the correction for the cell's size, mostly for the ions' polarisation beyond it. The motion and its forces are only those within the cell. By the forces that set off that motion, the phonons' mean energy is 49 meV, and so the Huang–Rhys factor is 24. That makes the band 0.56 eV wide at half its height in the cold, and 0.65 eV at 300 K. The two states' parabolas cross 2.4 eV up, which is the classical barrier to capture without light. Any error in HSE06's gap passes into these energies. Stiff modes rule the phonons' mean energy, so the Huang–Rhys factor is a lower bound. The electron is taken from its band's edge, though by this method it first traps itself in this crystal, by perhaps 0.82 eV, which would lower the zero-phonon line by as much. In our tests in GaN, this method's emission peaks were 0.15 to 0.9 eV too low.", "Cl₂ and O₂ are taken as no richer than at 1000 K and 1 bar, and all else is at 0 K. With the Fermi level near enough to the valence-band top, or less than 2.86 eV below the conduction-band bottom, its energy is below zero, so it would form until it had pushed the Fermi level back.", "By this method, the last hole at a charge of +3 is bound hardly more deeply, if at all, than one that traps itself in the perfect crystal, which gains 0.88 eV with its self-interaction avoided. So it may belong or pass to the host, and that charge may not be stable. Only the nearest neighbours are listed, so longer bonds may be left out. HSE06 often makes so wide a gap too narrow, by a few tenths of an eV or, in the widest, by over 2 eV, so levels may lie further from one edge or both than is given, and one just inside the true gap may be missed. The edges' error also passes into the formation energies of charged states, and of those with a shallow or localised carrier.", "With two or more holes, this defect may have a lower structure than the search found, since the atoms around it can then bond or move in more ways than were tried. So the values that this is likeliest to change aren't given, and the others are for the structures that were found."]}, "run_times": {"this_property": ["Our DFT code, r²SCAN single point (52 atoms, 18 k-points): 16 s on 16 vCPUs (AMD EPYC).", "Our DFT code, HSE06 single point with band energies (52 atoms, 12 k-points, bands at 1 k-point): 3.5 min on 32 vCPUs (AMD EPYC).", "Our DFT code, r²SCAN single point with band energies (52 atoms, 30 k-points, bands at 4 k-points): 17 s on 16 vCPUs (AMD EPYC).", "Our DFT code, r²SCAN DFPT Γ-point phonons, permittivity and Born charges with their ground state (52 atoms, 18 k-points, 32-point k-mesh for the field's response in a reduced basis): 62 min on 16 vCPUs (AMD EPYC).", "pydefect, finite-size charge corrections, 20 runs: 2 to 4 s each on 4 vCPUs, summing to 48 s.", "Our DFT code, r²SCAN single point, 6 runs (104 atoms, 1 k-point): from 13 s (charged cell) to 85 s (spin-polarised) on 16 vCPUs (Intel Xeon), summing to 4.1 min.", "Its runs, timed or not, include those on the perfect crystal, and any on an element, but not those behind its hull of competing phases."]}}